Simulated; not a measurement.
{"formula": "Bi2Se2S", "space_group": "R3m", "property": "orbital make-up of the electronic states", "method": {"name": "r²SCAN+rVV10, with Löwdin's projections of the states", "program": "our DFT code", "known_error": "In our tests on 61 crystals, our DFT code and VASP agreed within 0.05 eV on a centre and 1 point on a share nine times in ten, but another choice of orbitals often changes a share by 10 to 60% of itself, and typically moves a centre by 0.1 eV, or by 0.3 for an early metal's d and 0.7 for a metal's p."}, "notes": ["Our DFT code projects the states on free atoms' orbitals, made orthogonal by Löwdin's method, and our own script averages over energy, so counts and shares are approximate.", "A shell's centre is the mean energy of the middle 80% of its filled states, over all its element's atoms, and its marks are the means around their 10% and 90% points. Its count includes its share of the bonds, so a formally empty shell has one too.", "Energies are from the valence-band top, and states are counted down to −17 eV. A shell may have gaps between its marks, so its centre is a mean and needn't be a level. Weight in a distant band can pull a mark far out, and the centre too.", "The shares of the highest filled and the lowest empty state are means over any states that are degenerate with them. Those within 0.3 eV can differ, since a flatter band nearby can outweigh that state.", "The rest of the states lies in shells that aren't named, such as most elements' outer s, or in no orbital, as between the atoms.", "These states are calculated without spin–orbit coupling, which would split Bi 6p and Se 4p, and could mix or swap the make-up of the band edges.", "The remaining notes are on the crystal's structure and ground state.", "The ground state's two gaps alone don't show whether spin–orbit coupling has inverted the bands.", "Without spin–orbit coupling, the gap in r²SCAN+rVV10 of a compound of Pb, Bi or Po can be far wider than the real one, as it is in PbTe and Bi₂Te₃.", "With spin–orbit coupling a gap in r²SCAN+rVV10 is usually too narrow, unless the bands are inverted, so it needn't be nearer the real one than the gap without."], "values": {"filled_shells": {"Bi 6s": {"electrons_per_atom": 2.0, "centre_eV": -10.29, "lower_mark_eV": -13.6, "upper_mark_eV": -3.5}, "Bi 6p": {"electrons_per_atom": 2.3, "centre_eV": null, "lower_mark_eV": null, "upper_mark_eV": -1.9}, "Se 4p": {"electrons_per_atom": 4.5, "centre_eV": -2.29, "lower_mark_eV": -5.1, "upper_mark_eV": -0.7}, "S 3p": {"electrons_per_atom": 4.6, "centre_eV": -2.41, "lower_mark_eV": -4.9, "upper_mark_eV": -0.7}}, "shares_within_0.3_eV_of_the_valence_band_top_percent": {"Se 4p": 53, "S 3p": 29, "Bi 6s": 11, "Bi 6p": 4, "the rest": 3}, "shares_within_0.3_eV_of_the_conduction_band_bottom_percent": {"Bi 6p": 67, "Se 4p": 9, "S 3p": 2, "Bi 6s": 1, "the rest": 20}, "shares_of_the_highest_filled_state_percent": {"Se 4p": 47, "S 3p": 34, "Bi 6s": 12, "Bi 6p": 3, "the rest": 4}, "shares_of_the_lowest_empty_state_percent": {"Bi 6p": 72, "Se 4p": 3, "S 3p": 1, "Bi 6s": 1, "the rest": 24}}, "structure": {"cell": {"a": 4.104, "c": 28.899}, "sites": [["Bi", "3a", 0, 0, 0], ["Bi", "3a", 0, 0, 0.1981], ["Se", "3a", 0, 0, 0.3876], ["Se", "3a", 0, 0, 0.5985], ["S", "3a", 0, 0, 0.8168]], "relaxed_in": "r²SCAN+rVV10", "starting_structure": "a calculated one from the Open Quantum Materials Database"}, "ground_state": {"method": "r²SCAN+rVV10", "program": "our DFT code", "energy_above_hull_meV_per_atom": 23, "magnetic_order": "none"}, "notes_on_the_results": {"notes": ["Part of Bi 6p lies far down, among the s bands, which pull its lower mark down to −11.3 eV, and can pull its centre too, which comes out at −4.06 eV, so neither is given as a value.", "The remaining notes are on the crystal's structure and ground state.", "The crystal lies 23 meV per atom above another structure of this formula, one built by analogy with a form of Bi₂Te₂S, in space group R-3m."]}, "run_times": {"this_property": ["Our DFT code, r²SCAN+rVV10 single point with density of states (5 atoms, 8×8×8 k-mesh, 16×16×16 k-mesh for the density of states): 30 s on 16 vCPUs (AMD EPYC)."]}}